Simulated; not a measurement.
{"formula": "Rb4La3CeS8", "space_group": "R-3m", "property": "orbital make-up of the electronic states", "method": {"name": "r²SCAN+rVV10, with Löwdin's projections of the states", "program": "our DFT code", "known_error": "In our tests on 61 crystals, our DFT code and VASP agreed within 0.05 eV on a centre and 1 point on a share nine times in ten, but another choice of orbitals often changes a share by 10 to 60% of itself, and typically moves a centre by 0.1 eV, or by 0.3 for an early metal's d and 0.7 for a metal's p."}, "notes": ["Our DFT code projects the states on free atoms' orbitals, made orthogonal by Löwdin's method, and our own script averages over energy, so counts and shares are approximate.", "A shell's centre is the mean energy of the middle 80% of its filled states, over all its element's atoms, and its marks are the means around their 10% and 90% points. Its count includes its share of the bonds, so a formally empty shell has one too.", "Energies are from the valence-band top, and states are counted down to −12 eV, or −17 for Rb 4p, La 5d, Ce 5d and S 3p. A shell may have gaps between its marks, so its centre is a mean and needn't be a level. Weight in a distant band can pull a mark far out, and the centre too.", "The shares of the highest filled and the lowest empty state are means over any states that are degenerate with them. Those within 0.3 eV can differ, since a flatter band nearby can outweigh that state.", "The rest of the states lies in shells that aren't named, such as most elements' outer s, or in no orbital, as between the atoms. Most metals' empty p shells aren't projected on, so their neighbours' counts and shares take in part of that weight.", "The d shells of La and Ce are wide enough to take in part of the neighbours' states, so their weight in the filled states can be too high.", "The f shell of La is empty in the free atom, so its count is mixed in from other states, and its weight in the filled states depends much on the projection.", "These states are calculated without spin–orbit coupling, which would split Ce 4f and Rb 4p.", "The remaining notes are on the crystal's structure and ground state.", "r²SCAN leaves the 4f electron of trivalent Ce at the Fermi level, which can make an insulator a metal. A partly filled 4f shell has several states in r²SCAN, and a calculation can end in one that is up to 0.1 eV per atom above the lowest.", "r²SCAN+rVV10 can choose the wrong magnetic order, or give one to a crystal that really has none."], "caution": "The crystal's structure or ground state is in some doubt; see the notes after the results.", "values": {"filled_shells": {"Rb 4p": {"electrons_per_atom": 6.0, "centre_eV": -11.73, "lower_mark_eV": -12.3, "upper_mark_eV": -11.5}, "La 5d": {"electrons_per_atom": 1.7, "centre_eV": null, "lower_mark_eV": null, "upper_mark_eV": -2.7}, "La 4f": {"electrons_per_atom": 0.2, "centre_eV": -2.46, "lower_mark_eV": -3.3, "upper_mark_eV": -2.1}, "Ce 5d": {"electrons_per_atom": 1.7, "centre_eV": null, "lower_mark_eV": null, "upper_mark_eV": -2.7}, "Ce 4f": {"electrons_per_atom": 1.2, "centre_eV": -0.26, "lower_mark_eV": -2.4, "upper_mark_eV": 0.0}, "S 3p": {"electrons_per_atom": 4.9, "centre_eV": -2.9, "lower_mark_eV": -3.7, "upper_mark_eV": -2.2}}, "shares_within_0.3_eV_of_the_valence_band_top_percent": {"Ce 4f": 99}, "shares_within_0.3_eV_of_the_conduction_band_bottom_percent": {"Ce 4f": 69, "La 5d": 16, "Ce 5d": 4, "S 3p": 3, "La 4f": 1, "the rest": 6}, "shares_of_the_highest_filled_state_percent": {"Ce 4f": 100}, "shares_of_the_lowest_empty_state_percent": {"La 5d": 47, "Ce 5d": 26, "S 3p": 7, "the rest": 20}, "other_spins_edge_below_the_valence_band_top_eV": 2.0, "other_spins_edge_above_the_conduction_band_bottom_eV": 0.04, "top_and_bottom_have_opposite_spins": false}, "structure": {"cell": {"a": 8.566, "c": 22.802}, "sites": [["Rb", "3a", 0, 0, 0], ["Rb", "9e", 0.5, 0, 0], ["La", "9d", 0.5, 0, 0.5], ["Ce", "3b", 0, 0, 0.5], ["S", "6c", 0, 0, 0.2337], ["S", "18h", 0.1654, 0.8346, 0.5667]], "relaxed_in": "r²SCAN+rVV10", "starting_structure": "a calculated one from the Alexandria database"}, "ground_state": {"method": "r²SCAN+rVV10", "program": "our DFT code", "energy_above_hull_meV_per_atom": 0, "magnetic_order": "ferromagnetic", "kind_of_order_is_decided_in_this_method": false}, "notes_on_the_results": {"notes": ["Part of La 5d lies far down, among the s bands, which pull its lower mark down to −12.5 eV, and can pull its centre too, which comes out at −4.19 eV, so neither is given as a value.", "Part of Ce 5d lies far down, among the s bands, which pull its lower mark down to −12.5 eV, and can pull its centre too, which comes out at −4.19 eV, so neither is given as a value.", "The highest energy at which Rb 4p holds most of the states is −11.22 eV, and the next band begins 6.95 eV above that.", "The remaining notes are on the crystal's structure and ground state.", "The magnetic order is undecided, since the lowest states are too close to rank with confidence. The spins lie 8.6 Å or more apart and hardly couple, so they would be paramagnetic at all but the lowest temperatures.", "Beside the open 4f shell of trivalent Ce, the gap in r²SCAN+rVV10 usually opens at the 4f levels, and one of this size was typically a third of HSE06's in our tests."]}, "run_times": {"this_property": ["Our DFT code, r²SCAN+rVV10 single point with density of states (16 atoms, 4×4×4 k-mesh, 8×8×8 k-mesh for the density of states, spin-polarised): 97 s on 16 vCPUs (Intel Xeon)."]}}